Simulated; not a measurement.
{"formula": "Mg3ZnN", "space_group": "Pm-3m", "property": "relaxed structure and formation energy", "method": {"name": "r²SCAN", "program": "dft", "known_error": "On compounds other than oxides and halides in our tests, it missed measured formation enthalpies by 0.06 eV per atom and volumes by 1.6% on average. Its competing phases and elements may have used any of our builds. Put on one zero, their energies agreed within 0.13 meV per atom in nine of ten, but about one magnetic run in fifty ended in another state."}, "notes": ["A learned potential took the relaxation's first steps, and DFT finished it. No distortion of lower symmetry was looked for, except any that an order of spins or orbitals brings, so the crystal may be unstable against one.", "The hull is built from a list of measured and predicted phases of these elements, in the same method. Most of those were relaxed by a learned potential and then loosely by DFT, which in a few left the potential's cell as it was.", "The states at the Fermi level are averaged over about 0.1 eV.", "The formation energy is relative to hcp Mg, hcp Zn and N₂ molecules.", "Our list of phases has no other structure of this formula, so none was compared."], "structure": {"cell": {"a": 4.248}, "sites": [["Mg", "3c", 0, 0.5, 0.5], ["Zn", "1a", 0, 0, 0], ["N", "1b", 0.5, 0.5, 0.5]], "relaxed_in": "r²SCAN", "before_relaxation": {"source": "a calculated one from the Open Quantum Materials Database", "space_group": "Pm-3m", "cell": {"a": 4.26}, "sites": [["Mg", "3c", 0, 0.5, 0.5], ["Zn", "1a", 0, 0, 0], ["N", "1b", 0.5, 0.5, 0.5]]}}, "values": {"formation_energy_eV_per_atom": -0.378, "energy_above_hull_meV_per_atom": 132, "cohesive_energy_eV_per_atom": 2.66, "band_gap_eV": 0.0, "states_at_fermi_level_per_eV_per_atom": 0.32, "unenhanced_sommerfeld_coefficient_mJ_per_K2_per_mol_of_atoms": 0.76, "density_g_per_cm3": 3.3, "volume_Å3_per_atom": 15.33, "magnetic_order": "none", "dimensions_of_bonding": 3, "is_polar": false, "nearest_neighbours_Å": {"Mg–N": 2.12, "Mg–Zn": 3.0}, "neighbours": {"Mg": "2 N at 2.12 Å (180° apart), 8 Mg at 3.00 Å and 4 Zn at 3.00 Å", "Zn": "12 Mg at 3.00 Å [cuboctahedron]", "N": "6 Mg at 2.12 Å [NMg₆ octahedron]"}, "lowest_mixture_of_other_formulas": [{"formula": "Mg3N2", "space_group": "Ia-3", "share_of_atoms": 0.5, "formation_energy_eV_per_atom": -0.922, "structure_is_from": "the Materials Project"}, {"formula": "MgZn2", "space_group": "P6_3/mmc", "share_of_atoms": 0.3, "formation_energy_eV_per_atom": -0.165, "structure_is_from": "the Materials Project"}, {"formula": "Mg", "share_of_atoms": 0.2}], "energy_above_that_mixture_meV_per_atom": 132}, "notes_on_the_results": {"notes": ["No lower state came from starting with parallel or opposed spins."]}, "run_times": {"relaxation_and_ground_state": ["The learned potential PET-MAD, first guess at the structure, which DFT may not use (5 atoms): 16 s on 4 vCPUs (Intel Xeon).", "r²SCAN single point, 9 runs: from 3 s (5 atoms, 500 k-points, spin-polarised, light settings) to 25 s (10 atoms, 216 k-points, spin-polarised, light settings) on 4 vCPUs, summing to 69 s.", "r²SCAN relaxation (5 atoms, 500 k-points, 4 steps): 6 s on 4 vCPUs (Intel Xeon Platinum 8488C).", "r²SCAN single point with band energies (5 atoms, 9×9×9 k-mesh, bands at 118 k-points): 12 s on 4 vCPUs (AMD EPYC).", "Together these used 6.9 vCPU-minutes."]}}